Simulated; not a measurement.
{"formula": "ZnRuO4", "space_group": "P2/c", "property": "dielectric response", "method": {"name": "PBEsol+U (U = 3.5 eV on Ru) perturbation theory, at 0 K, in its magnetic order and averaged over that order's domains", "program": "dft", "known_error": "In our tests of PBEsol on magnetic insulators, nearly all with a U, the electronic permittivity was typically 17% above the measured one (17 crystals, whose mean errors ran from 5 to 40%), and the static one typically 15% off, mostly too high, and at worst by about 43% (19, many measured at room temperature), but no tested crystal had a moment on a 4d or 5d metal."}, "notes": ["The remaining notes are on the crystal's structure and ground state.", "r²SCAN can choose the wrong magnetic order, or give one to a crystal that really has none."], "caution": "Some of these results are doubtful; see the notes after them.", "structure": {"cell": {"a": 4.575, "b": 5.546, "c": 5.027, "beta": 92.31}, "sites": [["Zn", "2e", 0, 0.1709, 0.25], ["Ru", "2f", 0.5, 0.6625, 0.25], ["O", "4g", 0.2374, 0.1314, 0.6033], ["O", "4g", 0.2838, 0.3869, 0.0706]], "relaxed_in": "r²SCAN", "starting_structure": "a calculated one from the Open Quantum Materials Database"}, "values": {"static_permittivity": null, "electronic_permittivity": null, "ionic_permittivity": null, "refractive_index": null, "principal_refractive_indices": null, "birefringence": null, "reflectance_below_the_gap": null, "electronic_polarisability_Å3_per_formula_unit": null, "static_permittivity_tensor": null, "electronic_permittivity_tensor": null, "born_charges_e": null, "infrared_active_frequencies_cm-1": null, "permittivity_that_each_adds": null, "other_optical_frequencies_cm-1": null, "highest_polar_longitudinal_frequency_cm-1": null}, "ground_state": {"method": "r²SCAN", "program": "dft", "energy_above_hull_meV_per_atom": 45, "magnetic_order": "antiferromagnetic"}, "notes_on_the_results": {"notes": ["In r²SCAN the gap is under 0.3 eV, so the crystal was relaxed again in PBEsol+U, with a U of 3.5 eV on Ru. These results are for that crystal, and the structure that is given is the one from which it began. The new cell is 0.6% smaller, and its gap on the k-mesh is 0.17 eV.", "The numbers that follow are only as calculated, and are too unsure to count as results. In PBEsol+U the least direct gap is only 0.21 eV, under our limit of 0.3 eV, below which the response to a field may not be converged.", "The k-mesh may be coarse for the vibrations. It wasn't refined further, since a small error in their forces would change the static permittivity by under 4%.", "Electronic permittivity ε∞, with the ions held: 25.07 along b, and from 23.11 to 31.30 in the plane of a and c, with a mean of 26.50. Well below the gap and above the vibrations, the mean gives a refractive index of 5.147, and the birefringence is 0.787. The least direct gap is only 0.21 eV in PBEsol+U, whose gaps are usually too narrow, so the electronic permittivity and the figures that grow with it may be too large. In our tests r²SCAN's ε∞ was 7% above measurement in GaAs, but 29% in Cu₂O, whose band edge has d states.", "Born charges in e, as means over directions: Zn +2.97 (principal values +2.34, +2.75 and +3.83), Ru +5.95 (principal values +4.95, +5.58 and +7.31), O1 −1.66 (principal values −3.15, −1.27 and −0.56), O2 −2.80 (principal values −4.73, −2.58 and −1.09).", "Static permittivity, with the ions free and the cell held: 34.9 along b, and from 33.9 to 56.3 in the plane of a and c, with a mean of 41.7. Of the 15.2 that the ions add to the mean permittivity, 4.78 comes from the vibration at 276 cm⁻¹ (kinetic energy 69% O and 21% Ru), 3.19 from that at 181 cm⁻¹ (58% Zn, 26% O and 17% Ru) and 1.56 from that at 176 cm⁻¹ (69% Zn, 16% O and 15% Ru). The lowest vibration that adds 0.1 or more is at 149 cm⁻¹ (49% Zn, 37% O and 14% Ru), and adds 0.99. The polar vibrations' mean frequency, weighted by what each adds and taken over inverse squares, is 233 cm⁻¹.", "Optical vibrations at Γ, without the longitudinal shift, run from 116 to 765 cm⁻¹, and number 33. The lowest optical vibration's kinetic energy is 42% Ru, 32% O and 26% Zn, and the highest one's 95% O. With the field that a long polar wave brings, the polar vibrations reach 710 cm⁻¹ at most, so the highest frequency is still the 765 of one that isn't polar.", "The remaining notes are on the crystal's structure and ground state.", "In its magnetic order, a distortion strains the crystal by up to 0.2% and shifts atoms by up to 0.01 Å, which is averaged out in the structure that is given.", "Without a U, the gap in r²SCAN of a compound with moments on an open d shell can be several times too narrow.", "The ground state leaves out spin–orbit coupling, which is strong on Ru, and can change or remove the moments, and with them the order and any gap."]}, "run_times": {"this_property": ["PBEsol+U single point, 12 runs (24 atoms, spin-polarised): from 14 s (24 k-points, light settings) to 29 s (40 k-points) on 4 vCPUs (AMD EPYC), summing to 4.5 min.", "PBEsol+U single point, 2 runs (24 atoms, spin-polarised): 23 s (192 k-points) and 25 s (160 k-points) on 16 vCPUs (AMD EPYC).", "PBEsol+U search for the lowest filling of the orbitals, 2 runs (24 atoms, 12 k-points, spin-polarised, light settings): 13 to 20 s each on 4 vCPUs (AMD EPYC).", "PBEsol+U relaxation (24 atoms, 80 k-points, spin-polarised, 6 steps): 21 s on 16 vCPUs (AMD EPYC).", "PBEsol+U single point with band energies, 3 runs (24 atoms, 160 k-points, spin-polarised): from 31 s (bands at 45 k-points) to 56 s (bands at 249 k-points) on 16 vCPUs (AMD EPYC), summing to 2.0 min.", "PBEsol+U DFPT Γ-point phonons, permittivity and Born charges with their ground state (24 atoms, 160 k-points, spin-polarised): 2.1 h on 32 vCPUs (AMD EPYC).", "Together these used 67 vCPU-hours."]}}